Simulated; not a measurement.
{"formula": "Ni4O(PO4)2", "space_group": "P2_1/c", "property": "relaxed structure and formation energy", "method": {"name": "r²SCAN+U (U = 2.4 eV on Ni)", "program": "dft", "known_error": "On oxides and halides with a U in our tests, it missed measured formation enthalpies by 0.03 eV per atom and volumes by 1% on average. Its competing phases and elements may have used any of our builds. Put on one zero, their energies agreed within 0.13 meV per atom in nine of ten, but about one magnetic run in fifty ended in another state."}, "notes": ["A learned potential took the relaxation's first steps, and DFT finished it. No distortion of lower symmetry was looked for, except any that an order of spins or orbitals brings, so the crystal may be unstable against one.", "The hull is built from a list of measured and predicted phases of these elements, in the same method. Most of those were relaxed by a learned potential and then loosely by DFT, which in a few left the potential's cell as it was.", "The energies of the metals with a U, and of O₂, F₂ and Cl₂, each have a shift that is fitted to measured formation enthalpies.", "A label such as Ni1 counts that element's sites, in the structure's order.", "The formation energy is relative to Ni's fitted energy, black P (measured enthalpies usually start from red P or else from white P, which lies higher) and O₂'s fitted energy.", "In our tests on oxides of divalent Mn or Ni, the gap in r²SCAN with a U was mostly too narrow, by up to 1.8 eV.", "r²SCAN+U can choose the wrong magnetic order, or give one to a crystal that really has none."], "caution": "Some of these results are doubtful; see the notes after them.", "values": {"formation_energy_eV_per_atom": -1.857, "energy_above_hull_meV_per_atom": 38, "band_gap_eV": 3.15, "gap_is_direct": false, "least_direct_gap_eV": 3.17, "density_g_per_cm3": 4.67, "volume_Å3_per_atom": 10.45, "magnetic_order": "ferrimagnetic", "kind_of_order_is_decided_in_this_method": false, "net_moment_μB_per_formula_unit": 4.0, "dimensions_of_bonding": 3, "is_polar": false, "nearest_neighbours_Å": {"P–O": 1.52, "Ni–O": 1.91}, "neighbours": {"Ni1, Ni2 and Ni3": "6 O at 1.97 to 2.23 Å", "Ni4": "5 O at 1.91 to 2.30 Å [distorted NiO₅ trigonal bipyramid]", "P1 and P2": "4 O at 1.52 to 1.57 Å", "O1, O2, O3, O8 and O9": "1 P at 1.52 to 1.55 Å and 2 Ni at 1.98 to 2.18 Å", "O4": "4 Ni at 1.91 to 2.06 Å", "O5, O6 and O7": "1 P at 1.56 to 1.57 Å and 3 Ni at 1.97 to 2.30 Å"}, "shortest_distances_of_other_pairs_Å": {"Ni–Ni": 2.98}, "lowest_mixture_of_other_formulas": [{"formula": "Ni3(PO4)2", "space_group": "P2_1/c", "share_of_atoms": 0.867, "formation_energy_eV_per_atom": -1.996, "structure_is_from": "the Materials Project"}, {"formula": "NiO", "space_group": "Fm-3m", "share_of_atoms": 0.133, "formation_energy_eV_per_atom": -1.234, "structure_is_from": "the Materials Project"}], "energy_above_that_mixture_meV_per_atom": 38}, "structure": {"cell": {"a": 6.451, "b": 11.007, "c": 9.197, "beta": 106.3}, "sites": [["Ni", "4e", 0.0476, 0.1331, 0.3174], ["Ni", "4e", 0.2692, 0.1209, 0.7518], ["Ni", "4e", 0.3182, 0.6001, 0.4614], ["Ni", "4e", 0.4368, 0.5903, 0.115], ["P", "4e", 0.2081, 0.1711, 0.0776], ["P", "4e", 0.2565, 0.6315, 0.8148], ["O", "4e", 0.0065, 0.103, 0.086], ["O", "4e", 0.0304, 0.6759, 0.7323], ["O", "4e", 0.1694, 0.1962, 0.526], ["O", "4e", 0.2432, 0.5597, 0.234], ["O", "4e", 0.2576, 0.5096, 0.9034], ["O", "4e", 0.3382, 0.1895, 0.248], ["O", "4e", 0.3384, 0.0951, 0.9902], ["O", "4e", 0.3643, 0.718, 0.9472], ["O", "4e", 0.3931, 0.6111, 0.7038]], "relaxed_in": "r²SCAN+U (U = 2.4 eV on Ni)", "before_relaxation": {"source": "a calculated one from the Materials Project", "space_group": "P2_1/c", "cell": {"a": 6.495, "b": 11.103, "c": 9.235, "beta": 105.89}, "sites": [["Ni", "4e", 0.0457, 0.1326, 0.3177], ["Ni", "4e", 0.27, 0.121, 0.7484], ["Ni", "4e", 0.3208, 0.6009, 0.4614], ["Ni", "4e", 0.4374, 0.5948, 0.1147], ["P", "4e", 0.2055, 0.1707, 0.0762], ["P", "4e", 0.2551, 0.6317, 0.8138], ["O", "4e", 0.004, 0.1036, 0.0855], ["O", "4e", 0.0295, 0.6754, 0.7327], ["O", "4e", 0.1686, 0.1968, 0.5245], ["O", "4e", 0.245, 0.5597, 0.2336], ["O", "4e", 0.2571, 0.5102, 0.9017], ["O", "4e", 0.335, 0.1897, 0.2459], ["O", "4e", 0.3364, 0.0946, 0.9892], ["O", "4e", 0.3625, 0.7177, 0.9462], ["O", "4e", 0.3925, 0.6148, 0.7024]]}}, "notes_on_the_results": {"notes": ["Through their 6 O, Ni1 and Ni2 each share edges with 3 Ni and 1 P, and corners with 4 Ni (Ni–O–Ni 100 to 141°) and 3 P. Through its 6 O, Ni3 shares edges with 4 Ni, and corners with 2 Ni (Ni–O–Ni 123 to 129°) and 5 P. Through its 5 O, Ni4 shares edges with 2 Ni and 1 P, and corners with 6 Ni (Ni–O–Ni 100 to 141°) and 2 P. Through its 4 O, P1 shares edges with 2 Ni, and corners with 6 Ni. Through its 4 O, P2 shares an edge with 1 Ni, and corners with 7 Ni.", "No other structure of this formula was found to lie lower.", "The magnetic order is undecided, since the lowest states are too close to rank with confidence.", "The gap depends on the order: in r²SCAN+U and on the same k-points, another state, with opposed spins and no net moment, has a gap that is 0.12 eV wider.", "Occupations of the d shells' natural orbitals, out of 1 for each spin, with U = 2.4 eV on Ni: Ni1, majority 1.00 × 4, 0.99 and minority 1.00 × 2, 0.99, 0.14, 0.11; Ni2, majority 1.00 × 4, 0.99 and minority 1.00 × 3, 0.15, 0.11; Ni3, majority 1.00 × 5 and minority 1.00 × 3, 0.14, 0.11; Ni4, majority 1.00 × 4, 0.99 and minority 1.00 × 2, 0.99, 0.15, 0.11.", "The electrons with a U may settle in several states, and this is the lowest that a search found in this cell.", "The band gap is indirect, from Γ to a point near k = (0.37, 0, −0.3). Both edges of the gap belong to the majority spin. The least direct gap within one spin lies at Γ. Here k is in the reciprocal axes of the conventional cell."]}, "run_times": {"relaxation_and_ground_state": ["The learned potential PET-OMat, first guess at the structure, which DFT may not use (60 atoms): 11 s on 4 vCPUs (Intel Xeon).", "r²SCAN+U single point (60 atoms, 20 k-points, spin-polarised): 2.6 min on 4 vCPUs (Intel Xeon Platinum 8259CL).", "r²SCAN+U search for the lowest filling of the orbitals, 2 runs (60 atoms, 6 k-points, spin-polarised, light settings): 70 s to 4.0 min each on 16 vCPUs (Intel Xeon).", "r²SCAN+U single point, 82 runs: from 9 s (60 atoms, 20 k-points, light settings) to 7.2 min (120 atoms, 36 k-points, spin-polarised) on 16 vCPUs, summing to 82 min.", "r²SCAN+U relaxation, 2 runs (60 atoms, spin-polarised): 55 s (20 k-points, 6 steps) and 1.9 min (72 k-points, 5 steps) on 16 vCPUs (Intel Xeon).", "r²SCAN+U single point with band energies, 2 runs (60 atoms, 72 k-points, spin-polarised): 1.9 min (bands at 23 k-points) and 2.6 min (bands at 69 k-points) on 16 vCPUs (Intel Xeon).", "Together these used 25 vCPU-hours."]}}